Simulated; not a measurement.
{"material": "amorphous SiO₂/largely crystalline HfO₂ with an oxide layer of In, at 10.9×10¹⁴ cations/cm²", "family": "thinner and thicker dipole layers between amorphous silica and largely crystalline hafnia", "design": {"dopant": "In", "codopant": null, "share": 50, "cations": 12}, "added_cations_1e14_per_cm2": {"In": 10.88}, "method": "Learned potentials made this structure. NEP89 quenched the two films, and PET-MAD relaxed them, and then, with every mass set to 25 u, melted the middle of the stack at 5000 K, held it at 3200 K for 4.5 ps, cooled it to 1400 K in 9 ps and then to 100 K, and relaxed it. r²SCAN at 500 eV (PAW, Γ point, dipole correction) then relaxed it for up to 12 steps, towards 0.12 eV/Å. Atoms tagged 0 stayed where the potentials put them, and those tagged 2 moved as one body. The undoped stacks' and crystalline oxides' values were calculated beforehand in the DFT code, with the same PAW files. A threshold shift is the vacuum step of a blank, which is the same stack with a layer of HfO₂, less this stack's. The blank's layer has as many cations as this one. What HSE06 adds to the blank is taken from a blank with eight. No cell was tested for whether bonds still join the silica to the hafnia.", "check_against_measurements": "At this dose the method failed its check. With La, Al and Y, mean shifts from the blank were 0.37 V off, where predicting no shift gives 0.29, though the three came out in the measured order. From the stack with no layer, which wasn't the check's zero, they were 0.20 V off. The measured values were interpolated or scaled from other doses, and the other elements and quantities are unchecked at this one. No measured shift was compared for In.", "limits": "There is no silicon channel, gate metal or fixed charge, and the layer was put at the interface by hand. The potentials have no explicit long-range electrostatics. PET-MAD's energies favour large dipoles more than r²SCAN's do, so it probably exaggerates differences between layers. The slab's free faces can set its gap. The melt's height is fixed by an assumed volume for each oxide, which the added thickness mostly repeats.", "note": "This is one small glass. Its step scatters from glass to glass by 0.6 to 1.2 V, depending on the layer, so only the mean of many is a prediction. A state's shares are as the DFT code divides it among the atoms, and another division would give other shares.", "zero_of_the_shifts": "The blank only adds HfO₂ to HfO₂, which should shift nothing, yet its vacuum step lies 0.41 ± 0.05 V from that of the stack with no layer, for an unknown cause. So the zero of these shifts is unsure by about that much, and those from the blank were mostly more negative than the measured ones. This layer's mean shift is negative from the blank and positive from the stack with no layer, so the calculation doesn't show which way it moves a threshold.", "threshold_shift_of_all_cells_V": {"mean": -0.212, "standard_error": 0.07, "cells": 126, "mean_from_the_stack_with_no_layer": 0.197}, "r2SCAN": {"vacuum_step_hafnia_less_silica_eV": -0.707, "slab_gap_eV": 1.899, "highest_filled_state_shares": {"O": 0.95, "Si": 0.0, "Hf": 0.0, "In": 0.04}, "lowest_empty_state_shares": {"O": 0.57, "Si": 0.03, "Hf": 0.02, "In": 0.38}, "threshold_shift_V": -1.24, "largest_force_left_eV_per_angstrom": 0.223, "dopants": {"In": {"effective_coordination_number": 5.07, "oxygen_bond_angstrom": 2.151, "share_of_its_oxygens_on_Si": 0.26, "share_of_its_oxygens_on_Hf": 0.57}}, "Si_O_Si_bridges": 44, "oxygens_on_one_Si": 8, "O_O_bonds": 0}, "structure_from_the_learned_potentials": {"cell_angstrom": [10.5, 10.5, 30.0], "elements": "O O O O O Si O Si O O O O Si O Si O Si O Si O O O O Si O Si Si Si O Si O O O Si O Si Si O Si Si O O Si O O Si O Si O O O O O O O Si Si O O O O Si O O O O O O Si O O Si O O O O Hf O Hf Hf Hf Hf O O O O O O O Hf O O O O O O Hf O Hf Hf O O O O O O Hf O O O O Hf O Hf O O O Hf O Hf O O O O Hf O O O O O Hf Hf Hf O O Hf Hf O O Hf O Hf Hf Hf O In O In O O O O In O O In In O O In O In O O In O In O O In In In O O", "tags": "111010001010100110011111111010010001111111010010001100111010000001000010112111222221212221211121221211112122112121212222221122122212111112112112111111111111111111111111111111", "positions_angstrom": [[3.96, 2.034, 9.987], [2.526, 7.802, 9.891], [6.109, 5.635, 11.2], [7.817, 4.798, 7.906], [8.118, 4.292, 12.484], [1.522, 1.25, 6.155], [5.402, 3.393, 7.649], [4.64, 0.647, 6.286], [7.252, 7.988, 11.69], [2.52, 8.545, 5.335], [4.105, 4.715, 9.68], [1.077, 5.396, 6.636], [4.349, 0.6, 9.326], [9.558, 6.74, 7.867], [8.636, 4.002, 6.749], [9.623, 0.892, 9.318], [3.717, 7.696, 10.985], [3.071, 0.876, 6.041], [10.462, 2.067, 8.508], [3.768, 8.948, 12.04], [3.615, 6.256, 11.74], [7.457, 6.903, 9.278], [4.17, 1.102, 12.479], [9.364, 5.125, 11.916], [10.184, 1.62, 11.762], [2.329, 1.146, 15.928], [4.829, 10.202, 11.997], [1.106, 8.886, 6.052], [0.679, 7.915, 14.794], [4.436, 5.568, 5.654], [0.708, 10.421, 5.592], [0.597, 2.982, 9.7], [4.964, 9.688, 5.652], [10.241, 6.297, 6.447], [1.336, 2.779, 5.549], [7.57, 9.397, 12.455], [4.597, 5.065, 11.182], [8.153, 10.469, 11.375], [3.687, 2.356, 11.567], [9.659, 0.339, 10.882], [5.108, 7.733, 10.148], [9.243, 5.376, 10.273], [2.011, 4.146, 6.182], [0.108, 9.551, 11.204], [1.316, 8.785, 7.679], [4.153, 4.334, 8.133], [2.14, 2.576, 11.825], [5.995, 3.208, 6.124], [0.04, 7.7, 5.669], [4.352, 5.691, 7.274], [3.807, 5.384, 15.149], [8.603, 9.139, 13.661], [7.597, 3.036, 6.019], [9.241, 5.176, 5.78], [2.99, 10.234, 9.205], [0.64, 2.852, 11.32], [6.538, 7.086, 10.562], [9.753, 3.099, 7.49], [9.636, 6.466, 12.844], [5.626, 4.54, 5.26], [3.855, 8.33, 7.574], [4.02, 8.399, 5.944], [4.667, 7.1, 5.208], [5.421, 1.825, 5.52], [1.115, 1.322, 7.7], [5.313, 10.423, 10.452], [2.792, 3.655, 7.535], [5.012, 0.698, 7.87], [2.661, 8.774, 8.596], [3.067, 4.83, 5.14], [4.528, 3.68, 12.024], [8.626, 5.834, 8.835], [7.51, 8.03, 19.067], [4.728, 8.404, 18.607], [2.232, 2.055, 24.859], [6.017, 9.52, 16.206], [4.064, 9.352, 20.749], [2.385, 8.303, 20.481], [7.482, 8.453, 24.432], [2.231, 5.867, 23.337], [0.482, 8.454, 24.435], [0.482, 3.203, 24.434], [7.482, 6.98, 23.044], [9.23, 3.042, 20.866], [0.481, 9.705, 22.85], [5.436, 1.085, 17.542], [0.483, 1.732, 23.044], [5.733, 7.308, 24.858], [0.482, 4.454, 22.852], [5.807, 6.703, 19.314], [9.23, 9.747, 24.805], [2.021, 5.635, 21.134], [7.775, 5.454, 19.123], [2.185, 0.0, 17.142], [9.231, 2.055, 24.858], [9.24, 5.62, 21.213], [3.983, 8.453, 24.435], [7.481, 1.73, 23.044], [5.678, 1.663, 19.485], [5.731, 5.866, 23.336], [5.923, 5.611, 21.105], [0.359, 8.096, 19.071], [5.718, 3.117, 20.977], [2.224, 0.247, 21.249], [2.232, 7.306, 24.86], [9.209, 7.608, 16.964], [5.731, 0.617, 23.334], [9.232, 7.306, 24.86], [5.766, 8.271, 20.958], [0.272, 5.513, 19.104], [3.98, 4.453, 22.853], [0.577, 9.437, 20.714], [7.481, 9.704, 22.848], [2.064, 6.677, 19.076], [3.98, 9.703, 22.851], [4.051, 2.954, 19.081], [2.229, 9.748, 24.808], [2.231, 0.618, 23.335], [0.482, 6.981, 23.045], [9.232, 0.618, 23.333], [5.732, 2.057, 24.859], [5.731, 4.498, 24.81], [9.169, 0.396, 21.178], [9.233, 8.336, 20.979], [7.482, 3.202, 24.435], [3.982, 1.731, 23.045], [2.243, 7.771, 17.239], [3.981, 6.979, 23.048], [7.48, 4.454, 22.851], [2.229, 4.498, 24.811], [7.489, 4.182, 20.749], [9.232, 5.867, 23.335], [7.479, 9.436, 20.743], [0.534, 2.83, 19.086], [5.88, 3.228, 15.773], [4.265, 9.91, 17.384], [3.949, 4.283, 20.716], [9.231, 4.496, 24.808], [2.263, 3.136, 21.003], [9.25, 1.559, 19.464], [5.732, 9.748, 24.808], [0.515, 4.218, 20.754], [9.242, 6.883, 19.538], [3.982, 3.202, 24.436], [9.286, 2.928, 17.007], [2.234, 1.601, 19.524], [6.107, 9.962, 12.969], [0.719, 3.92, 17.261], [9.422, 10.356, 16.82], [0.478, 5.196, 15.652], [0.401, 0.304, 19.273], [5.656, 5.251, 17.829], [2.185, 6.415, 15.595], [7.884, 5.216, 15.511], [3.926, 6.034, 19.641], [9.542, 1.439, 15.501], [7.21, 3.781, 14.187], [3.808, 0.6, 15.415], [7.397, 2.797, 19.05], [5.917, 1.09, 15.456], [2.43, 2.633, 16.602], [7.758, 9.178, 17.265], [7.601, 0.197, 19.107], [1.008, 1.058, 14.992], [0.522, 8.981, 16.997], [5.779, 0.359, 21.122], [9.459, 6.494, 15.158], [2.407, 5.113, 17.745], [3.908, 0.262, 19.272], [10.444, 8.464, 12.912], [7.422, 4.187, 17.307], [4.11, 4.192, 16.819], [7.731, 1.708, 14.521], [0.208, 4.218, 12.04]]}, "structure_after_r2SCAN": {"cell_angstrom": [10.5, 10.5, 30.0], "elements": "O O O O O Si O Si O O O O Si O Si O Si O Si O O O O Si O Si Si Si O Si O O O Si O Si Si O Si Si O O Si O O Si O Si O O O O O O O Si Si O O O O Si O O O O O O Si O O Si O O O O Hf O Hf Hf Hf Hf O O O O O O O Hf O O O O O O Hf O Hf Hf O O O O O O Hf O O O O Hf O Hf O O O Hf O Hf O O O O Hf O O O O O Hf Hf Hf O O Hf Hf O O Hf O Hf Hf Hf O In O In O O O O In O O In In O O In O In O O In O In O O In In In O O", "tags": "111010001010100110011111111010010001111111010010001100111010000001000010112111222221212221211121221211112122112121212222221122122212111112112112111111111111111111111111111111", "positions_angstrom": [[3.95, 2.026, 9.961], [2.516, 7.772, 9.858], [6.095, 5.675, 11.303], [7.817, 4.798, 7.906], [8.097, 3.998, 11.99], [1.522, 1.25, 6.155], [5.402, 3.393, 7.649], [4.64, 0.647, 6.286], [7.286, 8.039, 11.666], [2.52, 8.545, 5.335], [4.15, 4.714, 9.683], [1.077, 5.396, 6.636], [4.329, 0.594, 9.305], [9.558, 6.74, 7.867], [8.636, 4.002, 6.749], [9.588, 0.905, 9.267], [3.692, 7.643, 10.958], [3.071, 0.876, 6.041], [10.462, 2.067, 8.508], [3.699, 8.91, 11.992], [3.562, 6.212, 11.706], [7.471, 6.856, 9.352], [4.197, 1.079, 12.423], [9.341, 4.967, 11.719], [10.245, 1.524, 11.729], [2.338, 0.575, 15.281], [4.755, 10.143, 11.93], [1.106, 8.886, 6.052], [0.7, 7.604, 14.473], [4.436, 5.568, 5.654], [0.708, 10.421, 5.592], [0.644, 2.928, 9.704], [4.964, 9.688, 5.652], [10.241, 6.297, 6.447], [1.336, 2.779, 5.549], [7.58, 9.47, 12.37], [4.606, 5.055, 11.206], [8.1, 10.53, 11.262], [3.714, 2.348, 11.541], [9.637, 0.31, 10.8], [5.105, 7.706, 10.163], [9.407, 5.288, 10.116], [2.011, 4.146, 6.182], [0.003, 9.465, 11.071], [1.316, 8.785, 7.679], [4.153, 4.334, 8.133], [2.18, 2.578, 11.845], [5.995, 3.208, 6.124], [0.04, 7.7, 5.669], [4.352, 5.691, 7.274], [3.842, 5.143, 14.432], [8.673, 9.258, 13.545], [7.597, 3.036, 6.019], [9.241, 5.176, 5.78], [2.963, 10.238, 9.199], [0.678, 2.791, 11.318], [6.537, 7.09, 10.614], [9.753, 3.099, 7.49], [9.436, 6.344, 12.613], [5.626, 4.54, 5.26], [3.855, 8.33, 7.574], [4.02, 8.399, 5.944], [4.667, 7.1, 5.208], [5.421, 1.825, 5.52], [1.115, 1.322, 7.7], [5.277, 10.37, 10.408], [2.792, 3.655, 7.535], [5.012, 0.698, 7.87], [2.661, 8.774, 8.596], [3.067, 4.83, 5.14], [4.626, 3.627, 11.98], [8.626, 5.834, 8.835], [7.527, 7.245, 18.436], [4.798, 7.611, 18.021], [2.272, 1.271, 24.152], [5.932, 8.754, 15.603], [4.168, 8.541, 20.072], [2.452, 7.521, 19.899], [7.521, 7.669, 23.725], [2.27, 5.083, 22.63], [0.521, 7.67, 23.728], [0.521, 2.418, 23.727], [7.522, 6.196, 22.337], [9.275, 2.224, 20.103], [0.52, 8.92, 22.143], [5.414, 0.359, 16.856], [0.522, 0.947, 22.337], [5.772, 6.524, 24.151], [0.522, 3.67, 22.144], [5.851, 5.912, 18.652], [9.269, 8.963, 24.098], [1.969, 4.889, 20.394], [7.824, 4.672, 18.416], [2.213, -0.254, 16.721], [9.27, 1.271, 24.151], [9.276, 4.82, 20.5], [4.022, 7.669, 23.728], [7.52, 0.946, 22.337], [5.714, 0.851, 18.778], [5.77, 5.082, 22.629], [6.002, 4.798, 20.411], [0.485, 7.223, 18.433], [5.796, 2.306, 20.268], [2.209, -0.496, 20.52], [2.271, 6.522, 24.153], [9.232, 7.125, 16.485], [5.77, -0.167, 22.626], [9.271, 6.522, 24.152], [5.827, 7.446, 20.355], [0.299, 4.666, 18.376], [4.019, 3.668, 22.146], [0.643, 8.61, 20.074], [7.52, 8.92, 22.141], [2.125, 5.889, 18.554], [4.019, 8.919, 22.144], [4.06, 2.129, 18.433], [2.268, 8.964, 24.101], [2.27, -0.166, 22.628], [0.521, 6.197, 22.338], [9.271, -0.166, 22.626], [5.771, 1.273, 24.152], [5.77, 3.714, 24.103], [9.216, -0.393, 20.45], [9.287, 7.538, 20.286], [7.521, 2.418, 23.728], [4.021, 0.946, 22.338], [2.49, 7.553, 16.645], [4.02, 6.195, 22.341], [7.519, 3.67, 22.144], [2.268, 3.713, 24.104], [7.559, 3.381, 20.042], [9.271, 5.083, 22.628], [7.509, 8.623, 20.09], [0.564, 1.969, 18.286], [5.735, 2.638, 15.026], [4.17, 9.03, 16.726], [4.032, 3.429, 20.02], [9.27, 3.712, 24.1], [2.273, 2.372, 20.268], [9.278, 0.695, 18.687], [5.771, 8.964, 24.1], [0.518, 3.375, 20.031], [9.281, 6.117, 18.83], [4.021, 2.418, 23.728], [9.342, 2.414, 16.173], [2.291, 0.79, 18.754], [6.057, 9.895, 12.88], [0.758, 3.317, 16.548], [9.311, 9.956, 16.457], [0.528, 4.81, 15.104], [0.374, -0.663, 18.525], [5.668, 4.524, 17.135], [2.211, 6.079, 15.063], [7.832, 4.656, 14.96], [3.985, 5.211, 19.029], [9.472, 0.766, 14.832], [7.14, 3.267, 13.589], [3.717, -0.179, 14.777], [7.447, 1.993, 18.295], [5.816, 0.486, 14.864], [2.46, 2.172, 15.614], [7.673, 8.573, 16.679], [7.53, -0.59, 18.473], [0.965, 0.249, 14.442], [0.553, 8.611, 16.606], [5.803, -0.451, 20.454], [9.41, 5.974, 14.767], [2.465, 4.636, 16.96], [3.993, -0.575, 18.605], [10.423, 8.344, 12.759], [7.444, 3.442, 16.644], [4.118, 3.742, 15.919], [7.662, 1.238, 13.961], [0.214, 4.149, 12.025]]}, "run_times": ["melt and quench of 2 cells with the learned potential PET-MAD, 64 runs (174 atoms): 3,226 to 5,689 s each on 4 vCPUs (AMD EPYC, Intel Xeon).", "r²SCAN relaxation, 127 runs (174 atoms): 132 to 1,174 s each on 16 vCPUs (AMD EPYC, Intel Xeon).", "HSE06 single point, 4 runs (174 atoms): 539 to 1,012 s each on 16 vCPUs (AMD EPYC, Intel Xeon)."]}